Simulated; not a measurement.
{"formula": "Mg3PtAl3Ge2", "space_group": "P-62m", "property": "electric field gradients and quadrupole couplings", "method": {"name": "r²SCAN", "program": "dft", "known_error": "These runs use's own PAW data, which differ from the ground state's."}, "notes": ["The gradients are for atoms at rest. Vzz is the tensor's principal value of largest size. A coupling is the size of eQVzz/h, for the isotope's tabulated quadrupole moment Q (Stone, IAEA, INDC(NDS)-0833, 2021).", "Spin–orbit coupling is left out, which can move the gradients at and beside Pt. In our tests it moved some heavy elements' by next to nothing, and Bi's in Bi₂Se₃ by over half.", "We haven't compared a gradient at Pt with measurement, so the known error doesn't cover it."], "caution": "Some of these results are doubtful; see the notes after them.", "structure": {"cell": {"a": 6.752, "c": 3.987}, "sites": [["Mg", "3f", 0.4018, 0, 0], ["Pt", "1a", 0, 0, 0], ["Al", "3g", 0.756, 0, 0.5], ["Ge", "2d", "1/3", "2/3", 0.5]], "relaxed_in": "r²SCAN", "starting_structure": "a calculated one from the Alexandria database"}, "values": {"sites": {"Mg": {"Vzz_1e21_V_per_m2": -0.94, "asymmetry": 0.1, "isotope": "25Mg", "quadrupole_coupling_size_MHz": 4.53, "highest_NQR_line_MHz": 1.36}, "Pt": {"Vzz_1e21_V_per_m2": 10.5, "asymmetry": 0.0, "Vzz_axis": "along c"}, "Al": {"Vzz_1e21_V_per_m2": 1.38, "asymmetry": 0.73, "isotope": "27Al", "quadrupole_coupling_size_MHz": 4.9, "highest_NQR_line_MHz": 1.35}, "Ge": {"Vzz_1e21_V_per_m2": null}}}, "ground_state": {"method": "r²SCAN", "program": "dft", "energy_above_hull_meV_per_atom": 6, "magnetic_order": "none"}, "notes_on_the_results": {"notes": ["In 10²¹ V/m², Vzz comes out as −1.18 (asymmetry 0.00) at Ge. That isn't given as a value, since it changes much with the k-points.", "At Pt, a coarser mesh of k-points changes the gradient by 8%.", "By Löwdin's projections in the DFT code, Pt's d orbitals hold 9.12 electrons, and dxy + dx²−y² − (dxz + dyz)/2 − dz² is +0.12, with z along the axis of Vzz. These counts move charge from anions to cations, so they compare only between sites with like neighbours, and to about 0.03 electron. A positive imbalance makes Vzz more positive, but uneven p orbitals, which aren't counted, often outweigh it.", "The gradient at Pt is what is left of large parts that cancel.", "At Mg and Al, a coarser mesh of k-points may change the gradient by up to a quarter, or by 0.04 × 10²¹ V/m² where it is small."]}, "run_times": {"this_property": ["r²SCAN single point with electric field gradients (9 atoms, 3,024 k-points): 50 s on 4 vCPUs (Intel Xeon).", "r²SCAN single point with electric field gradients on a coarser k-mesh as a check (9 atoms, 1,600 k-points): 34 s on 4 vCPUs (Intel Xeon).", "r²SCAN single point (9 atoms, 768 k-points): 23 s on 4 vCPUs (AMD EPYC).", "Together these used 7.1 vCPU-minutes."]}}